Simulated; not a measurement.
{"formula": "Na4LaY3Te8", "space_group": "R-3m", "property": "relaxed structure and formation energy", "method": {"name": "r²SCAN+rVV10", "program": "dft"}, "notes": ["A learned potential took the relaxation's first steps, and DFT finished it. No distortion of lower symmetry was looked for, except any that an order of spins or orbitals brings, so the crystal may be unstable against one.", "The values with spin–orbit coupling rest on a further run, with no atom moved. All the others leave it out.", "The hull is built from a list of measured and predicted phases of these elements, in the same method. Most of those were relaxed by a learned potential and then loosely by DFT, which in a few left the potential's cell as it was.", "In our tests the cohesive energies of 22 transition metals missed by 0.4 eV per atom on average, and a compound carries its elements' errors in proportion.", "A label such as Na1 counts that element's sites, in the structure's order.", "The formation energy is relative to bcc Na, double hcp La, hcp Y (ferromagnetic in r²SCAN+rVV10, unlike the real metal; the moments lower that metal by about 40 meV per Y atom) and trigonal Te.", "Our list of phases has no other structure of this formula, so none was compared.", "The gap in r²SCAN+rVV10 is typically 20 to 30% too narrow, by our tests.", "With spin–orbit coupling a gap in r²SCAN+rVV10 is usually too narrow, so it needn't be nearer the real one than the gap without."], "caution": "Some of these results are doubtful; see the notes after them.", "values": {"formation_energy_eV_per_atom": -1.589, "energy_above_hull_meV_per_atom": 5, "cohesive_energy_eV_per_atom": 4.2, "band_gap_eV": 1.56, "density_g_per_cm3": 4.94, "volume_Å3_per_atom": 31.91, "magnetic_order": "none", "formation_energy_with_spin_orbit_eV_per_atom": -1.581, "band_gap_with_spin_orbit_eV": 1.28, "dimensions_of_bonding": 3, "is_polar": false, "nearest_neighbours_Å": {"Y–Te": 3.1, "Na–Te": 3.16, "La–Te": 3.19}, "neighbours": {"Na1": "6 Te at 3.16 Å [NaTe₆ octahedron, angles 86 to 94°]", "Na2": "6 Te (2 at 3.24 and 4 at 3.25 Å) [NaTe₆ octahedron, angles 87 to 93°]", "La": "6 Te at 3.19 Å [LaTe₆ octahedron]", "Y": "6 Te at 3.10 Å [YTe₆ octahedron]", "Te1": "3 Y at 3.10 Å and 3 Na at 3.24 Å", "Te2": "2 Y at 3.10 Å, 3 Na (1 at 3.16 and 2 at 3.25 Å) and 1 La at 3.19 Å"}, "lowest_mixture_of_other_formulas": [{"formula": "NaYTe2", "space_group": "R-3m", "share_of_atoms": 0.75, "formation_energy_eV_per_atom": -1.577, "structure_is_by_analogy": true}, {"formula": "NaLaTe2", "space_group": "R-3m", "share_of_atoms": 0.25, "formation_energy_eV_per_atom": -1.645, "structure_is_by_analogy": true}], "energy_above_that_mixture_meV_per_atom": 5}, "structure": {"cell": {"a": 8.905, "c": 22.299}, "sites": [["Na", "3a", 0, 0, 0], ["Na", "9e", 0.5, 0, 0], ["La", "3b", 0, 0, 0.5], ["Y", "9d", 0.5, 0, 0.5], ["Te", "6c", 0, 0, 0.2447], ["Te", "18h", 0.1617, 0.8383, 0.0869]], "relaxed_in": "r²SCAN+rVV10", "before_relaxation": {"source": "a calculated one from the Alexandria database", "space_group": "R-3m", "cell": {"a": 8.969, "c": 22.683}, "sites": [["Na", "3a", 0, 0, 0], ["Na", "9e", 0.5, 0, 0], ["La", "3b", 0, 0, 0.5], ["Y", "9d", 0.5, 0, 0.5], ["Te", "6c", 0, 0, 0.2437], ["Te", "18h", 0.1619, 0.8381, 0.0881]]}}, "notes_on_the_results": {"notes": ["Through its 6 Te, Na1 shares edges with 6 Na and 6 Y, and corners with 6 La. Through its 6 Te, Na2 shares edges with 6 Na, 2 La and 4 Y, and corners with 6 Y. Through its 6 Te, La shares edges with 6 Na and 6 Y, and corners with 6 Na. Through its 6 Te, Y shares edges with 6 Na, 2 La and 4 Y, and corners with 6 Na.", "No moments survive from a start with parallel spins.", "Whether the band gap is direct is left open, since the calculated cell is nearly 4 copies of a smaller one, whose bands it folds together."], "on_the_method": {"known_error": "On compounds with a large volume per atom in our tests, it missed measured formation enthalpies by 0.06 eV per atom and volumes by 1.7% on average. Its competing phases and elements may have used any of our builds. Put on one zero, their energies agreed within 0.13 meV per atom in nine of ten, but about one magnetic run in fifty ended in another state."}}, "run_times": {"relaxation_and_ground_state": ["The learned potential PET-MAD, first guess at the structure, which DFT may not use (16 atoms): 7 s on 4 vCPUs (AMD EPYC).", "r²SCAN+rVV10 single point, 2 runs (16 atoms): 12 s (16 k-points) and 25 s (25 k-points, spin-polarised) on 4 vCPUs (Intel Xeon).", "r²SCAN+rVV10 single point (16 atoms, 108 k-points): 8 s on 16 vCPUs (Intel Xeon).", "r²SCAN+rVV10 relaxation (16 atoms, 25 k-points, 4 steps): 8 s on 16 vCPUs (Intel Xeon).", "r²SCAN+rVV10 single point with band energies (16 atoms, 25 k-points, bands at 35 k-points): 9 s on 16 vCPUs (AMD EPYC).", "r²SCAN+rVV10 single point with band energies (16 atoms, 25 k-points, bands at 3 k-points): 15 s on 4 vCPUs (Intel Xeon).", "r²SCAN+rVV10+SOC single point with band energies, 2 runs (16 atoms, 16 k-points): 12 s (with a search for the band edges over many further k-points) and 13 s (bands at 8 k-points) on 16 vCPUs (Intel Xeon).", "Together these used 17 vCPU-minutes."]}}